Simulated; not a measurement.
{"formula": "La4Sn2O", "space_group": "P2_1/m", "property": "magnetic moments under pressure", "method": {"name": "r²SCAN, from cells of slightly less and more volume with the shape and atoms relaxed, at 0 K", "program": "dft", "known_error": "In our tests of r²SCAN on three strongly magnetic metals, the net moment's fall with pressure was within 12% of the measured one in two of them, but three times too small in YFe₂, and in 29 crystals whose d ln m/d ln V was 1 or more, another meta-GGA found no magnetic order in half, and typically differed by a factor of two in the rest."}, "notes": ["The values leave out spin–orbit coupling.", "The remaining notes are on the crystal's structure and ground state.", "r²SCAN can give a metal moments that are too large, or that the real one lacks, and can choose the wrong order."], "caution": "The crystal's structure or ground state is in some doubt; see the notes after the results.", "structure": {"cell": {"a": 6.634, "b": 6.995, "c": 9.689, "beta": 107.99}, "sites": [["La", "2e", 0.1915, 0.25, 0.0412], ["La", "2e", 0.7389, 0.25, 0.6507], ["La", "4f", 0.2621, 0.516, 0.7147], ["Sn", "2e", 0.2444, 0.25, 0.4013], ["Sn", "2e", 0.6683, 0.25, 0.9636], ["O", "2e", 0.0999, 0.25, 0.7786]], "relaxed_in": "r²SCAN", "starting_structure": "a calculated one from the Alexandria database"}, "values": {"log_moment_slope_with_log_volume": 0.44, "hydrostatic_bulk_modulus_GPa": 46.8}, "ground_state": {"method": "r²SCAN", "program": "dft", "energy_above_hull_meV_per_atom": 46, "magnetic_order": "ferromagnetic", "kind_of_order_is_decided_in_this_method": false}, "notes_on_the_results": {"notes": ["With 2% less and more volume (steps of 0.02 in ln V), and the shape and atoms relaxed, in the same magnetic order, the pressure changes by +0.99 and −0.89 GPa, which is a bulk modulus of 46.8 GPa. Each 1% of volume changes a by 0.42%, b by 0.41% and c by 0.26%, and the angles too.", "The integral of the spin density's size, which is 0.32 μB per atom, changes by −0.98% when squeezed and by +0.78% when stretched, so d ln m/d ln V is 0.44. The net moment changes by −0.009 and +0.005 μB per formula unit.", "The remaining notes are on the crystal's structure and ground state.", "Another structure of this formula, one from Alexandria in space group I4/mmm, lies 11 meV per atom below the crystal."]}, "run_times": {"this_property": ["r²SCAN relaxation in a fixed cell, 9 runs (14 atoms, 216 k-points, spin-polarised): from 86 s (3 steps) to 3.5 min (5 steps) on 16 vCPUs, summing to 19 min."]}}